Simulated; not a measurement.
{"formula": "C16H17N3O2", "space_group": "P-1", "property": "orbital make-up of the electronic states", "method": {"name": "r²SCAN+rVV10, with Löwdin's projections of the states", "program": "our DFT code", "known_error": "In our tests on 61 crystals, our DFT code and VASP agreed within 0.05 eV on a centre and 1 point on a share nine times in ten, but another choice of orbitals often changes a share by 10 to 60% of itself, and typically moves a centre by 0.1 eV, or by 0.3 for an early metal's d and 0.7 for a metal's p."}, "notes": ["Our DFT code projects the states on free atoms' orbitals, made orthogonal by Löwdin's method, and our own script averages over energy, so counts and shares are approximate.", "A shell's centre is the mean energy of the middle 80% of its filled states, over all its element's atoms, and its marks are the means around their 10% and 90% points. Its count includes its share of the bonds, so a formally empty shell has one too.", "Energies are from the valence-band top, and states are counted down to −12 eV. A shell may have gaps between its marks, so its centre is a mean and needn't be a level. Weight in a distant band can pull a mark far out, and the centre too.", "The shares of the highest filled and the lowest empty state are means over any states that are degenerate with them. Those within 0.3 eV can differ, since a flatter band nearby can outweigh that state.", "The rest of the states lies in shells that aren't named, such as most elements' outer s, or in no orbital, as between the atoms.", "The remaining notes are on the crystal's structure and ground state.", "In a crystal of molecules, the gap in r²SCAN+rVV10 was typically 35 to 45% narrower than by G₀W₀ in our tests."], "caution": "Some of these results are doubtful; see the notes after them.", "values": {"filled_shells": {"C 2p": {"electrons_per_atom": 2.8, "centre_eV": -4.6, "lower_mark_eV": -9.2, "upper_mark_eV": -0.8}, "H 1s": {"electrons_per_atom": 0.7, "centre_eV": -5.8, "lower_mark_eV": -9.9, "upper_mark_eV": -2.5}, "O 2p": {"electrons_per_atom": 4.7, "centre_eV": -3.03, "lower_mark_eV": -6.9, "upper_mark_eV": -0.9}, "N 2p": {"electrons_per_atom": 4.0, "centre_eV": -5.29, "lower_mark_eV": -10.1, "upper_mark_eV": -0.8}}, "shares_within_0.3_eV_of_the_valence_band_top_percent": {"C 2p": 64, "N 2p": 28, "H 1s": 3, "O 2p": 3, "the rest": 2}, "shares_within_0.3_eV_of_the_conduction_band_bottom_percent": {"C 2p": 87, "H 1s": 2, "O 2p": 1, "N 2p": 1, "the rest": 8}, "shares_of_the_highest_filled_state_percent": {"C 2p": 65, "N 2p": 27, "H 1s": 3, "O 2p": 3, "the rest": 2}, "shares_of_the_lowest_empty_state_percent": {"C 2p": 92, "H 1s": 1, "the rest": 7}}, "structure": {"cell": {"a": 8.328, "b": 8.852, "c": 10.249, "alpha": 74.11, "beta": 83.7, "gamma": 70.65}, "sites": [["C", "2i", 0.0263, 0.2748, 0.384], ["C", "2i", 0.0329, 0.7954, 0.4902], ["C", "2i", 0.045, 0.5563, 0.6727], ["C", "2i", 0.0607, 0.7077, 0.9903], ["C", "2i", 0.068, 0.7835, 0.0909], ["C", "2i", 0.1649, 0.7006, 0.4222], ["C", "2i", 0.1764, 0.4623, 0.605], ["C", "2i", 0.1855, 0.5599, 0.9822], ["C", "2i", 0.2013, 0.7105, 0.1813], ["C", "2i", 0.2415, 0.5313, 0.4794], ["C", "2i", 0.3012, 0.8905, 0.2734], ["C", "2i", 0.3172, 0.4869, 0.0742], ["C", "2i", 0.3068, 0.9175, 0.764], ["C", "2i", 0.3273, 0.5624, 0.1743], ["C", "2i", 0.3869, 0.4158, 0.4175], ["C", "2i", 0.4607, 0.4877, 0.2802], ["H", "2i", -0.0041, 0.4979, 0.7685], ["H", "2i", 0.0236, 0.0748, 0.5589], ["H", "2i", 0.0298, 0.103, 0.8997], ["H", "2i", 0.0437, 0.237, 0.0801], ["H", "2i", 0.1308, 0.1992, 0.3336], ["H", "2i", 0.1799, 0.5005, 0.9043], ["H", "2i", 0.1947, 0.8769, 0.7657], ["H", "2i", 0.2309, 0.3301, 0.6493], ["H", "2i", 0.3303, 0.9179, 0.0653], ["H", "2i", 0.3434, 0.3153, 0.4076], ["H", "2i", 0.333, 0.9416, 0.5592], ["H", "2i", 0.4136, 0.371, 0.0681], ["H", "2i", 0.4381, 1.0128, 0.137], ["H", "2i", 0.4353, 0.6108, 0.7494], ["H", "2i", 0.4898, 0.3561, 0.4906], ["H", "2i", 0.482, 0.9945, 0.6335], ["H", "2i", 0.4836, 0.4198, 0.7107], ["O", "2i", 0.3351, 0.9285, 0.3733], ["O", "2i", 0.3598, 0.9235, 0.8701], ["N", "2i", 0.2113, 0.7812, 0.2891], ["N", "2i", 0.3482, 0.9554, 0.1461], ["N", "2i", 0.3763, 0.9572, 0.6419]], "relaxed_in": "r²SCAN+rVV10", "starting_structure": "a measured one from the Crystallography Open Database"}, "ground_state": {"method": "r²SCAN+rVV10", "program": "our DFT code", "energy_above_hull_meV_per_atom": 144, "magnetic_order": "none"}, "notes_on_the_results": {"notes": ["What a shell has below the lowest energy that is counted, as in the 2s bands of N, O and F, is left out, so its count can be short. That limit may run through a band here, so the marks and centres of N 2p may depend on it."]}, "run_times": {"this_property": ["Our DFT code, r²SCAN+rVV10 single point with density of states (76 atoms, 36 k-points, 294-point k-mesh for the density of states): 1.9 min on 16 vCPUs (AMD EPYC)."]}}